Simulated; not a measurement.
{"formula": "Rb2Sn(IO3)6", "space_group": "R-3", "property": "large polarons", "method": {"name": "r²SCAN, by Fröhlich's model and Feynman's solution of it, from the band masses, the Born charges and the vibrations at Γ", "program": "dft", "known_error": "In our tests on six simple semiconductors and halides, the electrons' coupling lay within 20% of the value that follows from measurements in five (listed by Devreese, arXiv:cond-mat/0004497) and was half of it in CuCl (whose measured phonon we took from memory), and holes, edges of d or f bands and compounds of Pb, Bi or Po weren't tested."}, "notes": ["Spin–orbit coupling is left out. Where an edge is made of the levels of Sn or I, other than s levels, it can change that carrier's mass severalfold, and the other values change with the mass.", "Masses are in electron masses, at the polar phonons' energy from each band edge, and α is the Fröhlich coupling. The model leaves out short-range forces, which can trap a carrier whatever its α.", "Here k is in the reciprocal vectors of the cell that is given.", "The remaining notes are on the crystal's structure and ground state.", "The gap in r²SCAN is typically 20 to 30% too narrow, by our tests."], "structure": {"cell": {"a": 11.523, "c": 11.563}, "sites": [["Rb", "6c", 0, 0, 0.334], ["Sn", "3a", 0, 0, 0], ["I", "18f", 0.0177, 0.4033, 0.7786], ["O", "18f", 0.043, 0.5733, 0.3588], ["O", "18f", 0.0637, 0.1589, 0.1116], ["O", "18f", 0.0669, 0.5433, 0.1223]], "relaxed_in": "r²SCAN", "starting_structure": "a calculated one from the Materials Cloud three-dimensional crystals database, as copied in the data set Massive Atomic Diversity"}, "values": {"electron_frohlich_coupling": 3.77, "electron_polaron_binding_meV": 149, "electron_polaron_mass_m_e": 2.4, "hole_frohlich_coupling": 10.5, "hole_polaron_binding_meV": null, "hole_polaron_mass_m_e": null, "mean_longitudinal_polar_phonon_meV": 38}, "ground_state": {"method": "r²SCAN", "program": "dft", "energy_above_hull_meV_per_atom": 0, "magnetic_order": "none"}, "notes_on_the_results": {"notes": ["ε∞ is 3.73 and ε₀ is 11.2, and 1/ε∞ − 1/ε₀, as a mean over directions, is 0.179. The longitudinal polar modes that screen most lie between 12 and 101 meV. One mean stands for them only roughly.", "Electrons, at the zone-boundary point k = (0, 1, 0.5): the conductivity mass is 1.0, and α uses ⟨√m⟩² = 1.0. Summed over the polar modes, α is 3.77, and with a mean phonon of 38 meV the length √(ħ/2mω) is 9.9 Å. The polaron is bound by 149 meV, and its mass is 2.4.", "Holes, at a point near k = (0.21, 0.21, 0): the conductivity mass is 7.1, and α uses ⟨√m⟩² = 8.0. Summed over the polar modes, α is 10.45, and with a mean phonon of 38 meV the length √(ħ/2mω) is 3.5 Å. The polaron is bound by 549 meV, and its mass is 1600. With the band's anisotropy, the coupling is taken to add to the polaron's mass as α = 11.52 would in a round band. The polaron's binding and mass count as no value, since so strongly coupled a carrier may well trap itself and hop, which a large polaron's model doesn't describe."]}, "run_times": {"this_property": ["r²SCAN DFPT Γ-point phonons, permittivity and Born charges with their ground state (27 atoms, 3×3×3 k-mesh, further k-points of its own for the field's response): 61 s on 16 vCPUs (AMD EPYC).", "r²SCAN single point with band energies, 2 runs (27 atoms, 3×3×3 k-mesh): 15 s (bands at 77 k-points) and 46 s (bands at 392 k-points) on 16 vCPUs (AMD EPYC).", "r²SCAN single point with band energies, 2 runs (27 atoms, 3×3×3 k-mesh): 12 s (bands at 1 k-point) and 13 s (bands at 3 k-points) on 4 vCPUs (AMD EPYC).", "Together these used 34 vCPU-minutes."]}}